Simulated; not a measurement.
{"formula": "NbBS", "space_group": "P-3m1", "property": "optical response and colour of a metal", "method": {"name": "r²SCAN+rVV10", "program": "dft", "known_error": "In our tests on 21 metals, its reflectance near 633 nm missed the measured one by 4 percentage points in the median, but by 19 to 28 in copper, TiN and AuAl₂, and in an earlier test by 38 in VN."}, "notes": ["The spectrum is that of independent particles, without local fields or spin–orbit coupling. The free electrons' damping isn't calculated, but taken as 0.1 eV. The transitions between bands are smeared by 0.1 eV, and their lifetimes, which would smooth peaks and dips, are left out.", "A reflectance is a flat surface's at normal incidence, and the colour is that of its mirror reflection in daylight. They and ε are means over polarisations. The film is free-standing and has that mean ε, and the sunlight is AM1.5G. The sphere is far smaller than the wavelength, and a value for a range is a mean over photon energy. The dip is the lowest clear local minimum from 390 to 750 nm, and its place is only rough.", "Local fields would change ε most for light polarised perpendicular to its layers.", "The lowest plasmon is taken as the first energy at which ε₁ rises through zero with an ε₂ under 2, or under 5 if that zero is sharp. The strongest peak of energy loss can lie far higher. Over 8 eV ε₁ often grazes zero, so the plasmon can be many eV wide, and another zero could have counted. Its energy hasn't been tested against measurement."], "caution": "The crystal's structure or ground state is in some doubt; see the notes after the results.", "values": {"unscreened_plasma_energy_of_free_electrons_eV": 2.79, "least_unscreened_plasma_energy_over_polarisations_eV": 0.67, "polarisation_of_plasmon_and_onset": "across c", "lowest_plasmon_eV": 22.37, "interband_onset_eV": null, "reflectance_percent": {"450 nm": 41, "550 nm": 43, "633 nm": 40, "650 nm": 39}, "permittivity_at_633_nm": {"ε1": 14, "ε2": 9.3}, "dip_in_reflectance": {"wavelength_nm": 740, "reflectance_percent": 37}, "interband_ε2": {"0.5 eV": 29, "0.75 eV": 31, "1 eV": 18, "1.25 eV": 8.8, "1.5 eV": 8.1, "2 eV": 10, "3 eV": 12, "5 eV": 13}, "colour_CIELAB": {"L*": 71, "a*": -1, "b*": 1, "C*": 2}, "sunlight_absorbed_by_an_opaque_piece_percent": 55, "daylight_through_a_10_nm_film_percent": 31, "width_of_hyperbolic_range_eV": 0.0, "absorption_of_a_small_sphere_in_water_um2_per_um3": {"400 to 700 nm": 11, "700 to 1350 nm": 6.4}, "mean_interband_ε2_from_800_to_2500_nm": 19}, "structure": {"cell": {"a": 3.202, "c": 9.526}, "sites": [["Nb", "2c", 0, 0, 0.1665], ["B", "2d", "1/3", "2/3", 0.0007], ["S", "2d", "1/3", "2/3", 0.6621]], "relaxed_in": "r²SCAN+rVV10", "starting_structure": "a calculated one from the Alexandria database"}, "ground_state": {"method": "r²SCAN+rVV10", "program": "dft", "energy_above_hull_meV_per_atom": 18, "magnetic_order": "none"}, "notes_on_the_results": {"notes": ["The free electrons' plasma energy is 2.79 eV (3.4 across c and 0.7 along c). The plasmon is given for light polarised across c, where the crystal conducts best. That polarisation's ε₁ first rises through zero at 0.50 eV, but with an ε₂ of 52 that is too damped to count as a plasmon. The lowest zero that is sharp, or has little loss, is the plasmon at 22.37 eV.", "Up to 8 eV, the mean ε₂ of the transitions between bands has local peaks of 33 at 0.6 eV, 15 at 2.6 eV and 14 at 4.2 eV. For light polarised across c, the ε₂ of the transitions between bands is already over 1 at 0.3 eV, the lowest energy that is looked at, so no onset is given. A clear window, in which it stays under 1 just above the plasmon, is looked for only where the plasmon lies under 5 eV.", "At 633 nm, depending on the polarisation, it reflects 38% across c and 45% along c, a contrast of 7 points.", "Between 0.5 and 5 eV, a small sphere of it in water absorbs with its most prominent peak at 1.34 eV, where its cross-section for each volume is 9.3 μm² per μm³ and ε is −1.6 + 10i for the polarisation that absorbs most. By 5 eV that cross-section has risen further, to 35. The sphere's plasmon needs ε₁ near −3.5 and a small ε₂.", "From 6.99 eV to 8 eV, the highest that is looked at, ε₁ is negative for one polarisation and positive for another, and that is the widest of several such stretches. But to count as hyperbolic it has to be larger in size than ε₂ in both, and no such range is 0.05 eV wide. Within that stretch it comes nearest at 7.40 eV, where ε is −1.3 + 5.5i across c and 1.6 + 6.8i along c.", "The remaining notes are on the crystal's structure and ground state.", "The crystal's relaxation began in space group C2/m with 6 atoms in the primitive cell, and ended within 0.03 Å of the higher symmetry of space group P-3m1.", "The crystal lies 18 meV per atom above another structure of this formula, one from our own calculations in space group R3m."]}, "run_times": {"this_property": ["r²SCAN+rVV10 single point with independent-particle optics (6 atoms, 720 k-points, 360-point k-mesh for the optics, 60 bands, k·p interpolation between the k-points): 44 s on 4 vCPUs (AMD EPYC)."]}}